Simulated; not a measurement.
{"formula": "CuZnGaSe3", "space_group": "Cm", "property": "point defect", "of": {"defect": "Ga on Zn's site"}, "method": {"name": "r²SCAN supercell at one k-point, searched from several starting structures in PBEsol, corrected for its size, and set against HSE06's band edges", "program": "VASP 6.6.1, with our DFT code for the band edges and the permittivity, and pydefect 0.10.1 for the correction", "known_error": "This sort of defect wasn't checked systematically, but donors' levels deeper than 0.1 eV were 0.4 eV from measured ones on average, and anion vacancies' 0.6 eV; formation energies were 0.5 eV off for Schottky and Frenkel pairs, nearly all in halides, and a like calculation of neutral oxygen vacancies was 0.8 eV off."}, "notes": ["Only the nearest neighbours are listed, so longer bonds may be left out.", "The remaining notes are on the crystal's structure and ground state.", "r²SCAN puts Cu's and Ag's filled d levels too high, so such a compound's gap is typically 0.6 to 1.1 eV too narrow, and can close."], "caution": "Some of these results are doubtful; see the notes after them.", "values": {"host_band_gap_eV": 1.19, "stable_charges": [1, 0], "transition_levels": [{"charges": "+1/0", "above_valence_band_eV": 1.18, "below_conduction_band_eV": 0.01, "kind": "shallow donor"}], "formation_energy_with_fermi_level_at_valence_band_top_eV": {"+1": -0.31, "0": 0.87, "-1": 2.85}, "formation_energy_with_fermi_level_in_mid_gap_eV": 0.28, "growth_for_these_energies": {"favours_the_defect": "most", "chemical_potentials_from_elements_at_0_K_eV": {"Ga": -0.51, "Zn": -0.81}, "in_equilibrium_with": ["the phases into which the crystal would decompose, in its place", "elemental Cu", "solid ZnSe from the Materials Project", "solid CuGaSe₂ from the Materials Project", "solid ZnGa₂Se₄ from the Materials Project"]}, "opposite_growth": {"chemical_potentials_from_elements_at_0_K_eV": {"Ga": -1.34, "Zn": -1.22}, "in_equilibrium_with": ["the phases into which the crystal would decompose, in its place", "solid ZnSe from the Materials Project", "solid CuGaSe₂ from the Materials Project", "solid Cu₂GaSe₃ from OQMD"], "adds_to_formation_energy_eV": 0.42}}, "structure": {"cell": {"a": 13.153, "b": 3.971, "c": 5.63, "beta": 115.33}, "sites": [["Cu", "2a", 0, 0, 0], ["Zn", "2a", 0.3358, 0, 0.3422], ["Ga", "2a", 0.6635, 0, 0.6838], ["Se", "2a", 0.1636, 0, 0.4212], ["Se", "2a", 0.4996, 0, 0.763], ["Se", "2a", 0.8347, 0, 0.0857]], "relaxed_in": "r²SCAN", "starting_structure": "a calculated one from the Materials Project"}, "ground_state": {"method": "r²SCAN", "program": "our DFT code", "energy_above_hull_meV_per_atom": 15, "magnetic_order": "none"}, "notes_on_the_results": {"notes": ["Charges from +1 to −1 were calculated, in a supercell of 48 atoms whose images lie 9.7 Å apart. There, at one mean-value k-point, away from Γ, VASP relaxed twelve defect structures with PBEsol, and then, with r²SCAN, the best at each charge that the defect held. A relaxation stops, often at its first step in the second functional, once it is predicted to gain under 4 meV more in the first or 8 meV in the second, and that gain is counted. One that runs out of steps may have up to 50 meV left. The size correction (after Kumagai and Oba) uses a static permittivity of 10.3 to 10.9 by axis, from our DFT code's perturbation theory with r²SCAN. That functional gives this crystal a direct gap of only 0.43 eV, so the permittivity is a rough one, from a coarse k-mesh that avoids the points of high symmetry.", "Aligned by the mean electrostatic potential, HSE06's valence-band top lies 0.56 eV below r²SCAN's, and its conduction-band bottom 0.20 eV above r²SCAN's, whose gap is 0.43 eV with the supercell's settings. Unless it is said below, a deep level stays put while those edges move, so its depth changes by that edge's shift.", "The level (+1/0) is shallow: no deeper state of its electron was found by a search that began in PBEsol, and a hydrogen-like model with a calculated band mass of 0.12 free-electron masses binds it by roughly 0.014 eV. No negative state was found to be stable in the gap (though the crossing (+1/−1) lies only 0.39 eV inside the conduction band).", "At a charge of +1, it has 4 Se at 2.41 to 2.47 Å, where Zn had 4 Se at 2.43 to 2.49 Å.", "At a charge of −1 it or the atoms near it can rearrange, but the best such structure that was found misses being stable by 0.79 eV where it comes nearest: it has 3 Se at 2.55 to 2.70 Å, 1 Cu at 2.67 Å, 1 Zn at 2.81 Å and 1 Ga at 2.92 Å, where Zn had 4 Se at 2.43 to 2.49 Å (of which 1 Se is now 3.91 Å away), and lies 1.7 Å off the site.", "These energies put the crystal 15 meV per atom above its competing phases of other formulas, which is within the functional's error, so it is taken as level with them, which narrows the chemical potentials' range or fixes them.", "With the Fermi level less than 0.31 eV above the valence-band top its energy is below zero, so it would form until it had pushed the Fermi level back."]}, "run_times": {"this_property": ["Our DFT code, r²SCAN single point (6 atoms, 64 k-points): 9 s on 4 vCPUs (AMD EPYC).", "Our DFT code, HSE06 single point with band energies (6 atoms, 135 k-points, bands at 3 k-points): 2.0 min on 16 vCPUs (AMD EPYC).", "Our DFT code, r²SCAN single point with band energies (6 atoms, 135 k-points, bands at 4 k-points): 13 s on 4 vCPUs (AMD EPYC).", "Our DFT code, r²SCAN DFPT permittivity and Born charges with their ground state (6 atoms, 72 k-points): 1.7 min on 16 vCPUs (AMD EPYC).", "Our DFT code, r²SCAN DFPT Γ-point phonons with their ground state (6 atoms, 72 k-points): 6.8 min on 16 vCPUs (AMD EPYC).", "pydefect, finite-size charge corrections, 17 runs: 2 to 4 s each on 4 vCPUs, summing to 44 s.", "Its runs, timed or not, include those on the perfect crystal, and any on an element, but not those behind its hull of competing phases."]}}